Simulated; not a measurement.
{"formula": "Li2CuO2", "space_group": "C2/m", "property": "surface energy and band edges", "of": {"face": "(0 0 1)", "termination": "Li, with O at 0.52 Å beneath it as cut"}, "method": {"name": "r²SCAN on a slab, with HSE06 for the band edges that are marked so", "program": "dft", "known_error": "Magnets with a gap are untested, and on ten faces of other crystals ionisation energies were on average 0.8 eV too low in r²SCAN and 0.4 eV off in HSE06, and up to 1.7 and 1.1 too low."}, "notes": ["The slab was started in the crystal's magnetic order, and no other was tried at the face.", "The moments are sizes, for each element's outermost atoms, however deep those lie. Each is within a sphere whose radius is about 0.4 of its atom's shortest bond, so a change in that bond at the face changes the value by that alone.", "The cut breaks 22.4 Li–O (1.98 Å) bonds per nm², for the two new faces together.", "The slab's atoms weren't shaken in DFT, so any distortion that orders the orbitals at the face may have been missed. In our tests with a U on six faces whose ions have a choice of orbitals, shaking lowered two surface energies, by 12 and 23%.", "The slab is bare and stoichiometric. A learned potential (PET-OMat) chose its cut and starting positions, from which r²SCAN relaxed it, with its middle held. A reconstruction may have been missed.", "The remaining notes are on the crystal's structure and ground state.", "A real form can lie above another if it is made at high pressure or temperature. DFT can also misrank two forms, as r²SCAN puts rutile above anatase, and hcp Co above bcc.", "r²SCAN binds monovalent Cu in oxides too weakly against divalent Cu and the metal, by about 0.1 eV for each Cu atom in our test against measurement. So it makes Cu₂O unstable against CuO and Cu, though the real one is stable.", "r²SCAN can choose the wrong magnetic order, or give one to a crystal that really has none."], "caution": "The crystal's structure or ground state is in some doubt; see the notes after the results.", "structure": {"cell": {"a": 6.322, "b": 2.822, "c": 5.256, "beta": 103.1}, "sites": [["Li", "4i", 0.3272, 0, 0.3573], ["Cu", "2a", 0, 0, 0], ["O", "4i", 0.3936, 0, 0.7441]], "relaxed_in": "r²SCAN", "starting_structure": "a calculated one from the Materials Project", "slab": {"atoms": 80, "thickness_A": 20.5, "surface_cell": {"a": 3.46, "b": 10.37, "gamma": 83.7}}}, "values": {"surface_energy_J_per_m2": 0.64, "ionisation_energy_eV": 3.1, "electron_affinity_eV": 1.68, "ionisation_energy_hse06_eV": 4.21, "electron_affinity_hse06_eV": 0.59, "gap_at_face_eV": 1.42, "tensile_surface_stress_averaged_over_directions_N_per_m": 1.4, "outer_atoms_move_out_from_slab_middle_A": {"Li": -0.04}, "moment_within_spheres_of_topmost_atoms_μB": {"Cu": 0.62}, "their_moment_within_spheres_in_the_crystal_μB": {"Cu": 0.63}}, "ground_state": {"method": "r²SCAN", "program": "dft", "energy_above_hull_meV_per_atom": 31, "magnetic_order": "antiferromagnetic"}, "notes_on_the_results": {"notes": ["The remaining notes are on the crystal's structure and ground state.", "The crystal lies 31 meV per atom above another structure of this formula, a measured one (COD 1006072) in space group Immm.", "A non-collinear magnetic order, of which none was calculated, is likely to be lower.", "Without a U, the gap in r²SCAN of a compound with moments on an open d shell can be several times too narrow."]}, "run_times": {"this_property": ["The learned potential PET-OMat, first guess at the structure, which DFT may not use (20 atoms): 11 s on 4 vCPUs (Intel Xeon).", "The learned potential PET-OMat, screening and relaxations of candidate slabs, 4 runs: from 60 s (at most 96 atoms, 1 face) to 6.1 min (at most 200 atoms, 8 faces) on 16 vCPUs, summing to 13 min.", "r²SCAN relaxation in a fixed cell, 6 runs (spin-polarised, cell with vacuum): from 27 s (60 atoms, 10 k-points, 3 steps) to 3.0 min (120 atoms, 8 k-points, 4 steps) on 16 vCPUs, summing to 6.4 min.", "r²SCAN single point, 12 runs (spin-polarised): from 8 s (20 atoms, 72 k-points) to 88 s (120 atoms, 8 k-points, cell with vacuum) on 16 vCPUs (AMD EPYC), summing to 6.4 min.", "r²SCAN single point with band energies, 4 runs (spin-polarised): from 11 s (20 atoms, 40 k-points, bands at 1 k-point) to 2.6 min (120 atoms, 8 k-points, bands at 22 k-points, cell with vacuum) on 16 vCPUs (AMD EPYC), summing to 6.4 min.", "HSE06 single point with band energies (20 atoms, 40 k-points, bands at 4 k-points, spin-polarised): 38 s on 16 vCPUs (AMD EPYC).", "HSE06 single point, 3 runs (spin-polarised, cell with vacuum): from 4.5 min to 4.6 min (both of those: 80 atoms, 6 k-points) on 16 vCPUs (AMD EPYC), summing to 14 min.", "Together these used 12 vCPU-hours.", "These runs were for 3 cuts of its faces together."]}}